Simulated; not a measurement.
{"formula": "Ca3Au3Si", "space_group": "C2/m", "property": "Mössbauer parameters", "of": {"nucleus": "197Au"}, "method": {"name": "r²SCAN", "program": "dft", "known_error": "Those of linear gold(I) were 11 to 38% too small, and those of square-planar gold(III) up to 1.9 mm/s off, most of all where the measured one is near zero."}, "notes": ["Spin–orbit coupling is left out, which can move the gradients at and beside Au. In our tests it moved some heavy elements' by next to nothing, and Bi's in Bi₂Se₃ by over half.", "Where the asymmetry is near 1, the signs and Vzz's axis say little.", "The line was fitted to shifts from −1.47 to +2.45 mm/s, so one outside that range may be further off."], "values": {"sites": {"Au1": {"isomer_shift_mm_per_s": null, "quadrupole_splitting_mm_per_s": -2.36, "Vzz_1e21_V_per_m2": -20.3, "asymmetry": 0.78, "Vzz_axis": "along b"}, "Au2": {"isomer_shift_mm_per_s": null, "quadrupole_splitting_mm_per_s": 1.76, "Vzz_1e21_V_per_m2": 14.8, "asymmetry": 0.87, "Vzz_axis": "along b"}, "Au3": {"isomer_shift_mm_per_s": null, "quadrupole_splitting_mm_per_s": -3.25, "Vzz_1e21_V_per_m2": -29.4, "asymmetry": 0.5, "Vzz_axis": "towards a neighbouring Si"}}}, "structure": {"cell": {"a": 10.823, "b": 4.261, "c": 15.104, "beta": 109.61}, "sites": [["Ca", "4i", 0.0287, 0, 0.3902], ["Ca", "4i", 0.1032, 0, 0.9196], ["Ca", "4i", 0.2505, 0, 0.2341], ["Au", "4i", 0.3517, 0, 0.4554], ["Au", "4i", 0.3839, 0, 0.9217], ["Au", "4i", 0.459, 0, 0.7589], ["Si", "4i", 0.2602, 0, 0.606]], "relaxed_in": "r²SCAN", "starting_structure": "a calculated one from the Alexandria database"}, "ground_state": {"method": "r²SCAN", "program": "dft", "energy_above_hull_meV_per_atom": 52, "magnetic_order": "none"}, "notes_on_the_results": {"notes": ["The parameters are for atoms at rest. Velocities are for the γ ray of 77.3 keV. The splitting has the sign of eQVzz, for the ground level's tabulated quadrupole moment Q of +547 mb (Stone, IAEA, INDC(NDS)-0833, 2021). A site's number counts its element's sites in the structure's order.", "At Au1 the isomer shift comes out as +4.57 mm/s.", "At Au2 the isomer shift comes out as +6.37 mm/s.", "At Au3 the isomer shift comes out as +5.98 mm/s.", "By Löwdin's projections in the DFT code, Au1's d orbitals hold 9.58 electrons, and dxy + dx²−y² − (dxz + dyz)/2 − dz² is +0.06, with z along the axis of Vzz; Au2's d orbitals hold 9.72 electrons, and dxy + dx²−y² − (dxz + dyz)/2 − dz² is −0.01, with z along the axis of Vzz; Au3's d orbitals hold 9.67 electrons, and dxy + dx²−y² − (dxz + dyz)/2 − dz² is +0.05, with z along the axis of Vzz. These counts move charge from anions to cations, so they compare only between sites with like neighbours, and to about 0.03 electron. A positive imbalance makes Vzz more positive, but uneven p orbitals, which aren't counted, often outweigh it.", "The isomer shift is against a source in Pt, from the density at the nucleus by a straight line that is fitted to the measured shifts of 12 sites. It misses those by nearly a fifth of their range, so the shift isn't given as a value."]}, "run_times": {"this_property": ["r²SCAN single point with electric field gradients (14 atoms, 720 k-points): 54 s on 16 vCPUs (Intel Xeon).", "r²SCAN single point with electric field gradients on a coarser k-mesh as a check (14 atoms, 288 k-points): 2.5 min on 4 vCPUs (Intel Xeon).", "r²SCAN single point (14 atoms, 288 k-points): 19 s on 16 vCPUs (AMD EPYC).", "Together these used 29 vCPU-minutes."]}}